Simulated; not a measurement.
{"formula": "C10H10CrO5S", "space_group": "P-1", "property": "band gap", "method": {"name": "HSE06, without phonons or spin–orbit coupling, but for the values that name the coupling", "program": "dft", "known_error": ""}, "notes": ["HSE06's band edges were sought on its k-mesh, at points where the ground state's bands lie at or near their edges, and where its own levels pointed to a narrower gap. So a place that symmetry doesn't fix is usually taken from those bands, and is only rough.", "Coordinates of k are in the reciprocal axes of the conventional cell."], "values": {"band_gap_eV": 3.25, "gap_type": "indirect, but nearly direct", "valence_top_at": "zone-boundary point k = (0, 0, 0.5)", "conduction_bottom_at": "zone-boundary point k = (0.5, 0.5, 0.5)", "least_direct_gap_eV": 3.27, "least_direct_gap_at": "near k = (0.4, −0.35, 0.5)", "band_gap_with_spin_orbit_eV": 3.24}, "structure": {"cell": {"a": 6.005, "b": 8.44, "c": 12.321, "alpha": 77.84, "beta": 80.83, "gamma": 87.24}, "sites": [["Cr", "2i", 0.178, 0.2773, 0.1909], ["H", "2i", 0.086, 0.644, 0.3704], ["H", "2i", 0.1375, 0.3913, 0.5166], ["H", "2i", 0.1253, 0.0982, 0.6123], ["H", "2i", 0.1648, 0.4459, 0.6443], ["H", "2i", 0.1573, 0.151, 0.7397], ["H", "2i", 0.2409, 0.8367, 0.1975], ["H", "2i", 0.3442, 0.9815, 0.078], ["H", "2i", 0.4655, 0.731, 0.3462], ["H", "2i", 0.4681, 0.1297, 0.835], ["H", "2i", 0.496, 0.232, 0.5226], ["C", "2i", 0.0098, 0.7608, 0.6694], ["C", "2i", 0.0249, 0.8271, 0.8726], ["C", "2i", 0.039, 0.4781, 0.1449], ["C", "2i", 0.0976, 0.355, 0.6078], ["C", "2i", 0.1978, 0.188, 0.6484], ["C", "2i", 0.333, 0.0562, 0.2352], ["C", "2i", 0.3675, 0.9314, 0.1644], ["C", "2i", 0.3803, 0.3093, 0.0543], ["C", "2i", 0.3782, 0.3812, 0.2546], ["C", "2i", 0.4528, 0.1896, 0.6134], ["O", "2i", 0.0432, 0.3966, 0.8822], ["O", "2i", 0.1178, 0.7857, 0.5819], ["O", "2i", 0.148, 0.891, 0.911], ["O", "2i", 0.5035, 0.3307, 0.9715], ["O", "2i", 0.4968, 0.4474, 0.2943], ["S", "2i", 0.4171, 0.0114, 0.3613]], "relaxed_in": "r²SCAN+rVV10", "starting_structure": "a measured one from the Crystallography Open Database"}, "ground_state": {"method": "r²SCAN+rVV10", "program": "dft", "energy_above_hull_meV_per_atom": 342, "band_gap_eV": 2.39, "magnetic_order": "none"}, "notes_on_the_results": {"notes": ["The gap with spin–orbit coupling is HSE06's, less the 0.01 eV that the coupling takes from the gap in r²SCAN on this structure."]}, "run_times": {"this_property": ["HSE06 single point with band energies (54 atoms, 20 k-points, bands at 6 k-points): 84 s on 32 vCPUs (Intel Xeon).", "r²SCAN single point, 2 runs (54 atoms): 5 s (20 k-points) and 36 s (72 k-points) on 16 vCPUs.", "r²SCAN single point with band energies, 2 runs (54 atoms, 20 k-points): 20 s (bands at 45 k-points) and 28 s (bands at 82 k-points) on 16 vCPUs.", "r²SCAN+SOC single point with band energies (54 atoms, 20 k-points, with a search for the band edges over many further k-points): 64 s on 16 vCPUs (Intel Xeon).", "Together these used 86 vCPU-minutes.", "Of these, the runs added for a study of the band edges with spin–orbit coupling (methods run: r²SCAN, r²SCAN+SOC) used 41 vCPU-minutes.", "A calculation may also rest on runs that weren't added for it."]}}